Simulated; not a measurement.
{"formula": "La4Bi2PN2", "space_group": "C2/m", "property": "Bader charges", "method": {"name": "r²SCAN+rVV10, with Bader's analysis of the density", "program": "our DFT code", "known_error": "In our tests on over 100 crystals, our DFT code's and VASP's mean charges of an element differed by 0.01 e in the median, and by about 0.3 e at most, in perchlorates, where our DFT code's match a calculation with all the electrons."}, "notes": ["Sites are numbered by element in the order of the structure's list, and are given only where an element's atoms differ by 0.05 e or more.", "A Bader charge is not an oxidation state: in a salt it's usually smaller, and in an alloy it also counts how the atoms share the space.", "Our own script averages the atoms' charges, and gives any maximum of the density on a bond between two like atoms of a non-metal or metalloid to those atoms.", "Electrons between the atoms, as in an electride, count as an atom's unless the density has a maximum there.", "The values leave out spin–orbit coupling."], "structure": {"cell": {"a": 15.838, "b": 4.214, "c": 8.941, "beta": 116.03}, "sites": [["La", "4i", 0.2175, 0, 0.1335], ["La", "4i", 0.4758, 0, 0.2039], ["Bi", "4i", 0.1026, 0, 0.549], ["P", "2a", 0, 0, 0], ["N", "4i", 0.3238, 0, 0.0163]], "relaxed_in": "r²SCAN+rVV10", "starting_structure": "a calculated one from the Alexandria database"}, "values": {"mean_charges_e": {"La": 1.71, "Bi": -0.91, "P": -1.7, "N": -1.66}, "charges_of_unlike_sites_e": {"La1": 1.77, "La2": 1.65}, "mean_basin_volumes_Å3": {"La": 24.7, "Bi": 51.3, "P": 33.1, "N": 16.8}}, "ground_state": {"method": "r²SCAN+rVV10", "program": "our DFT code", "energy_above_hull_meV_per_atom": 105, "magnetic_order": "none"}, "run_times": {"this_property": ["Our DFT code, r²SCAN+rVV10 single point with Bader charges (9 atoms, 384 k-points): 21 s on 16 vCPUs (Intel Xeon)."]}}